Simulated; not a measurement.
{"series": "HfO2 with 2n Sc on cation sites and n W on cation sites, in a cell of 32 formula units, stress-free", "what_changes": "the number n", "about": "These values are gathered from the members' own records, and the series may have further members that aren't given here. A pair of members is compared in the methods that have both. The methods disagree on it if two put it in opposite orders, each by more than any stated margin, and it's otherwise too close to tell if one is within that margin. Signs are counted likewise. A percentage is null where the mean size is within the margin. Agreement between methods doesn't show that they're right.", "quantities": [{"quantity": "the monoclinic (P2₁/c) phase's energy over the polar phase's, in meV per formula unit", "methods_and_checks": ["DFT, from structures that the learned potential PET-MAD proposed. Each semilocal functional has its own relaxations, and any other method is a single point on those of r²SCAN+rVV10. The nearest checks against measurements follow, for r²SCAN+rVV10. The tetragonal phase's energy over the monoclinic's at 0 K, against the heats of that change in hot HfO2 and ZrO2: 28% too high on 2 values (mark 30%); the change is 98% off. This missed our marks. Whether the dopants with which one lab found a high remanent polarisation (Y, La, Sr, Ba, Nd, Sm and Er) favour polar over monoclinic HfO2, at 6.25%, more than those with a low one (Al, Ga, In, Mg, Co and Ni): 42 of 42 pairs go the right way. This met our marks. The order within either group wasn't tested. Which way HfO2's phases move with more Y, Sr, Ba, Mg or Ce, against experiment: 5 of 6 go the right way. This met our marks. The wrong one is Mg's."], "members": [{"member": "n = 0 (Hf32O64)", "r²SCAN+rVV10": -44.2, "r²SCAN": -61.7, "PBEsol": -60.8, "LDA": -49.6, "HSE06": -69.3, "RPA@r²SCAN": -45.1}, {"member": "n = 1 (Hf29Sc2WO64)", "r²SCAN+rVV10": -43.2, "r²SCAN": -60.1, "PBEsol": -59.8, "LDA": -49.0, "HSE06": -67.6}, {"member": "n = 2 (Hf26Sc4W2O64)", "r²SCAN+rVV10": -53.0, "r²SCAN": -67.5, "PBEsol": -68.8, "LDA": -60.4, "HSE06": -74.6}], "agreement": {"margin": 2.0, "all methods": {"on_each_member's_sign": {"agree": 3, "disagree": 0}, "on_each_pair's_order": {"agree": 2, "disagree": 0, "too_close_to_tell": 1}}, "r²SCAN against r²SCAN+rVV10": {"on_each_member's_sign": {"agree": 3, "disagree": 0}, "on_each_pair's_order": {"agree": 2, "disagree": 0, "too_close_to_tell": 1}, "mean_difference": -16.3, "mean_absolute_difference_as_percent_of_the_mean_size": 34.8, "mean_absolute_difference_in_changes_between_members_as_percent_of_their_mean_size": 30.6}, "PBEsol against r²SCAN+rVV10": {"on_each_member's_sign": {"agree": 3, "disagree": 0}, "on_each_pair's_order": {"agree": 2, "disagree": 0, "too_close_to_tell": 1}, "mean_difference": -16.3, "mean_absolute_difference_as_percent_of_the_mean_size": 34.9, "mean_absolute_difference_in_changes_between_members_as_percent_of_their_mean_size": 8.2}, "LDA against r²SCAN+rVV10": {"on_each_member's_sign": {"agree": 3, "disagree": 0}, "on_each_pair's_order": {"agree": 2, "disagree": 0, "too_close_to_tell": 1}, "mean_difference": -6.2, "mean_absolute_difference_as_percent_of_the_mean_size": 13.2, "mean_absolute_difference_in_changes_between_members_as_percent_of_their_mean_size": 20.4}, "HSE06 against r²SCAN+rVV10": {"on_each_member's_sign": {"agree": 3, "disagree": 0}, "on_each_pair's_order": {"agree": 2, "disagree": 0, "too_close_to_tell": 1}, "mean_difference": -23.7, "mean_absolute_difference_as_percent_of_the_mean_size": 50.6, "mean_absolute_difference_in_changes_between_members_as_percent_of_their_mean_size": 35.7}}}, {"quantity": "the tetragonal (P4₂/nmc) phase's energy over the polar phase's, in meV per formula unit", "methods_and_checks": ["DFT, from structures that the learned potential PET-MAD proposed. Each semilocal functional has its own relaxations, and any other method is a single point on those of r²SCAN+rVV10. The nearest checks against measurements follow, for r²SCAN+rVV10. The tetragonal phase's energy over the monoclinic's at 0 K, against the heats of that change in hot HfO2 and ZrO2: 28% too high on 2 values (mark 30%); the change is 98% off. This missed our marks. Whether the dopants with which one lab found a high remanent polarisation (Y, La, Sr, Ba, Nd, Sm and Er) favour polar over monoclinic HfO2, at 6.25%, more than those with a low one (Al, Ga, In, Mg, Co and Ni): 42 of 42 pairs go the right way. This met our marks. The order within either group wasn't tested. Which way HfO2's phases move with more Y, Sr, Ba, Mg or Ce, against experiment: 5 of 6 go the right way. This met our marks. The wrong one is Mg's."], "members": [{"member": "n = 0 (Hf32O64)", "r²SCAN+rVV10": 81.3, "r²SCAN": 82.7, "PBEsol": 75.3, "LDA": 68.3, "HSE06": 77.2, "RPA@r²SCAN": 74.4}, {"member": "n = 1 (Hf29Sc2WO64)", "note": "Its own record lists a doubt. Of the Hf and Zr that could have eight bonds in the tetragonal cell, fewer keep them in r²SCAN (45%) than in r²SCAN+rVV10 (97%). So that cell has distorted there, and part of the difference between the functionals is one of structure.", "r²SCAN+rVV10": 68.5, "PBEsol": 64.3, "LDA": 59.5, "HSE06": 62.7}, {"member": "n = 2 (Hf26Sc4W2O64)", "note": "Its own record lists a doubt. The cell that is listed as tetragonal is so only on average. It has distorted with the cell's own period, and only 38% of the Hf and Zr that could have eight bonds keep them. An undistorted tetragonal phase would lie higher.", "r²SCAN+rVV10": 29.6, "r²SCAN": 28.9, "PBEsol": 26.6, "LDA": 25.7, "HSE06": 20.6}]}, {"quantity": "the polar phase's gap, in eV", "methods_and_checks": ["DFT, from structures that the learned potential PET-MAD proposed. Each semilocal functional has its own relaxations, and any other method is a single point on those of r²SCAN+rVV10. The gap counts a defect's level. The nearest checks against measurements follow. The HSE06 gap, against a film of Hf0.5Zr0.5O2: 6% too high on 1 value (mark 10%). This met our marks."], "members": [{"member": "n = 0 (Hf32O64)", "r²SCAN+rVV10": 4.98, "r²SCAN": 4.98, "PBEsol": 4.38, "LDA": 4.37, "HSE06": 6.14, "G₀W₀@r²SCAN": 6.47}, {"member": "n = 1 (Hf29Sc2WO64)", "r²SCAN+rVV10": 2.88, "r²SCAN": 2.91, "PBEsol": 2.53, "LDA": 2.5, "HSE06": 3.94}, {"member": "n = 2 (Hf26Sc4W2O64)", "r²SCAN+rVV10": 2.66, "r²SCAN": 2.69, "PBEsol": 2.3, "LDA": 2.26, "HSE06": 3.68}], "agreement": {"margin": 0.03, "all methods": {"on_each_member's_sign": {"agree": 3, "disagree": 0}, "on_each_pair's_order": {"agree": 3, "disagree": 0}}, "r²SCAN against r²SCAN+rVV10": {"on_each_member's_sign": {"agree": 3, "disagree": 0}, "on_each_pair's_order": {"agree": 3, "disagree": 0}, "mean_difference": 0.02, "mean_absolute_difference_as_percent_of_the_mean_size": 0.6, "mean_absolute_difference_in_changes_between_members_as_percent_of_their_mean_size": 1.3}, "PBEsol against r²SCAN+rVV10": {"on_each_member's_sign": {"agree": 3, "disagree": 0}, "on_each_pair's_order": {"agree": 3, "disagree": 0}, "mean_difference": -0.437, "mean_absolute_difference_as_percent_of_the_mean_size": 12.5, "mean_absolute_difference_in_changes_between_members_as_percent_of_their_mean_size": 10.8}, "LDA against r²SCAN+rVV10": {"on_each_member's_sign": {"agree": 3, "disagree": 0}, "on_each_pair's_order": {"agree": 3, "disagree": 0}, "mean_difference": -0.463, "mean_absolute_difference_as_percent_of_the_mean_size": 13.2, "mean_absolute_difference_in_changes_between_members_as_percent_of_their_mean_size": 9.9}, "HSE06 against r²SCAN+rVV10": {"on_each_member's_sign": {"agree": 3, "disagree": 0}, "on_each_pair's_order": {"agree": 3, "disagree": 0}, "mean_difference": 1.08, "mean_absolute_difference_as_percent_of_the_mean_size": 30.8, "mean_absolute_difference_in_changes_between_members_as_percent_of_their_mean_size": 6.0}}}, {"quantity": "the barrier to uniform reversal by the tetragonal structure, in meV per formula unit", "methods_and_checks": ["DFT, from structures that the learned potential PET-MAD proposed. Each semilocal functional has its own relaxations, and any other method is a single point on those of r²SCAN+rVV10. A barrier is its top over the starting state, so it leaves out the larger climb from any lower structure on the way. Barriers have no measured values. The nearest checks against measurements follow, for r²SCAN+rVV10. The steepest slope of a uniform reversal's energy against its polarisation, on the route where it's least, against the coercive fields along c of (111) HfO2 films with Ce, Y or Zr: 7.7 times as large on 5 values (mark 50%). This missed our marks. Films switch by nuclei and moving walls."], "members": [{"member": "n = 0 (Hf32O64)", "r²SCAN+rVV10": 85.6, "r²SCAN": 84.6, "PBEsol": 79.8, "LDA": 78.9, "HSE06": 80.2, "RPA@r²SCAN": 83.9}, {"member": "n = 1 (Hf29Sc2WO64)", "r²SCAN+rVV10": 75.2, "r²SCAN": 76.7, "PBEsol": 70.6, "LDA": 69.8, "HSE06": 66.6}, {"member": "n = 2 (Hf26Sc4W2O64)", "r²SCAN+rVV10": 51.9, "r²SCAN": 50.3, "PBEsol": 52.3, "LDA": 57.3, "HSE06": 40.5}], "agreement": {"margin": 2.0, "all methods": {"on_each_member's_sign": {"agree": 3, "disagree": 0}, "on_each_pair's_order": {"agree": 3, "disagree": 0}}, "r²SCAN against r²SCAN+rVV10": {"on_each_member's_sign": {"agree": 3, "disagree": 0}, "on_each_pair's_order": {"agree": 3, "disagree": 0}, "mean_difference": -0.367, "mean_absolute_difference_as_percent_of_the_mean_size": 1.9, "mean_absolute_difference_in_changes_between_members_as_percent_of_their_mean_size": 9.2}, "PBEsol against r²SCAN+rVV10": {"on_each_member's_sign": {"agree": 3, "disagree": 0}, "on_each_pair's_order": {"agree": 3, "disagree": 0}, "mean_difference": -3.33, "mean_absolute_difference_as_percent_of_the_mean_size": 5.1, "mean_absolute_difference_in_changes_between_members_as_percent_of_their_mean_size": 18.4}, "LDA against r²SCAN+rVV10": {"on_each_member's_sign": {"agree": 3, "disagree": 0}, "on_each_pair's_order": {"agree": 3, "disagree": 0}, "mean_difference": -2.23, "mean_absolute_difference_as_percent_of_the_mean_size": 8.2, "mean_absolute_difference_in_changes_between_members_as_percent_of_their_mean_size": 35.9}, "HSE06 against r²SCAN+rVV10": {"on_each_member's_sign": {"agree": 3, "disagree": 0}, "on_each_pair's_order": {"agree": 3, "disagree": 0}, "mean_difference": -8.47, "mean_absolute_difference_as_percent_of_the_mean_size": 11.9, "mean_absolute_difference_in_changes_between_members_as_percent_of_their_mean_size": 17.8}}}, {"quantity": "the barrier to uniform reversal across the cation planes, in meV per formula unit", "methods_and_checks": ["DFT, from structures that the learned potential PET-MAD proposed. Each semilocal functional has its own relaxations, and any other method is a single point on those of r²SCAN+rVV10. A barrier is its top over the starting state, so it leaves out the larger climb from any lower structure on the way. Barriers have no measured values. The nearest checks against measurements follow, for r²SCAN+rVV10. The steepest slope of a uniform reversal's energy against its polarisation, on the route where it's least, against the coercive fields along c of (111) HfO2 films with Ce, Y or Zr: 7.7 times as large on 5 values (mark 50%). This missed our marks. Films switch by nuclei and moving walls."], "members": [{"member": "n = 0 (Hf32O64)", "r²SCAN+rVV10": 167.7, "r²SCAN": 182.0, "PBEsol": 170.5, "LDA": 166.2, "HSE06": 200.1, "RPA@r²SCAN": 180.2}, {"member": "n = 1 (Hf29Sc2WO64)", "r²SCAN+rVV10": 164.5, "r²SCAN": 177.8, "PBEsol": 165.9, "LDA": 161.8, "HSE06": 195.0}, {"member": "n = 2 (Hf26Sc4W2O64)", "r²SCAN+rVV10": 171.8, "r²SCAN": 186.7, "PBEsol": 169.5, "LDA": 162.9, "HSE06": 202.5}], "agreement": {"margin": 2.0, "all methods": {"on_each_member's_sign": {"agree": 3, "disagree": 0}, "on_each_pair's_order": {"agree": 1, "disagree": 1, "too_close_to_tell": 1}}, "r²SCAN against r²SCAN+rVV10": {"on_each_member's_sign": {"agree": 3, "disagree": 0}, "on_each_pair's_order": {"agree": 3, "disagree": 0}, "mean_difference": 14.2, "mean_absolute_difference_as_percent_of_the_mean_size": 8.4, "mean_absolute_difference_in_changes_between_members_as_percent_of_their_mean_size": 21.9}, "PBEsol against r²SCAN+rVV10": {"on_each_member's_sign": {"agree": 3, "disagree": 0}, "on_each_pair's_order": {"agree": 2, "disagree": 0, "too_close_to_tell": 1}, "mean_difference": 0.633, "mean_absolute_difference_as_percent_of_the_mean_size": 1.3, "mean_absolute_difference_in_changes_between_members_as_percent_of_their_mean_size": 69.9}, "LDA against r²SCAN+rVV10": {"on_each_member's_sign": {"agree": 3, "disagree": 0}, "on_each_pair's_order": {"agree": 1, "disagree": 1, "too_close_to_tell": 1}, "mean_difference": -4.37, "mean_absolute_difference_as_percent_of_the_mean_size": 2.6, "mean_absolute_difference_in_changes_between_members_as_percent_of_their_mean_size": 101.4}, "HSE06 against r²SCAN+rVV10": {"on_each_member's_sign": {"agree": 3, "disagree": 0}, "on_each_pair's_order": {"agree": 3, "disagree": 0}, "mean_difference": 31.2, "mean_absolute_difference_as_percent_of_the_mean_size": 18.6, "mean_absolute_difference_in_changes_between_members_as_percent_of_their_mean_size": 26.0}}}, {"quantity": "the barrier on the lowest free path found, in meV per formula unit", "methods_and_checks": ["DFT, from structures that the learned potential PET-MAD proposed. Each semilocal functional has its own relaxations, and any other method is a single point on those of r²SCAN+rVV10. A barrier is its top over the starting state, so it leaves out the larger climb from any lower structure on the way. On a free path the rows of atoms needn't reverse in step, so its barrier depends on the cell's size. The main method is r²SCAN+rVV10. The other methods have only the saddle that is highest in the main one. Barriers have no measured values. The nearest checks against measurements follow, for r²SCAN+rVV10. The steepest slope of a uniform reversal's energy against its polarisation, on the route where it's least, against the coercive fields along c of (111) HfO2 films with Ce, Y or Zr: 7.7 times as large on 5 values (mark 50%). This missed our marks. Films switch by nuclei and moving walls."], "members": [{"member": "n = 0 (Hf32O64)", "r²SCAN+rVV10": 60.9, "r²SCAN": 65.4, "PBEsol": 60.0, "LDA": 59.7}, {"member": "n = 1 (Hf29Sc2WO64)", "r²SCAN+rVV10": 58.3, "PBEsol": 57.1, "LDA": 56.7}, {"member": "n = 2 (Hf26Sc4W2O64)", "r²SCAN+rVV10": 41.4, "PBEsol": 38.7, "LDA": 43.7}]}, {"quantity": "the polarisation that reverses by the tetragonal structure, in μC/cm²", "methods_and_checks": ["DFT, from structures that the learned potential PET-MAD proposed. Each semilocal functional has its own relaxations, and any other method is a single point on those of r²SCAN+rVV10. The nearest checks against measurements follow, for r²SCAN+rVV10. The polarisation by the tetragonal route, against spontaneous ones inferred from Y-doped HfO2 films: 12% off on 3 values (mark 20%). This met our marks. That polarisation, against √3 times the remanent one of (111) HfO2 films with Ce, Y or Zr: 2.1 times as large on 5 values (mark 20%); the changes are 46% off; 2 of 2 go the right way. This missed our marks. A remanent value counts only the part of a film that is polar and switches."], "members": [{"member": "n = 0 (Hf32O64)", "r²SCAN+rVV10": 53.9, "r²SCAN": 52.2, "PBEsol": 54.4, "LDA": 56.9}, {"member": "n = 1 (Hf29Sc2WO64)", "r²SCAN+rVV10": 53.9, "r²SCAN": 51.7, "PBEsol": 54.1, "LDA": 56.8}, {"member": "n = 2 (Hf26Sc4W2O64)", "r²SCAN+rVV10": 51.5, "r²SCAN": 48.7, "PBEsol": 51.8, "LDA": 55.1}], "agreement": {"margin": 0.3, "all methods": {"on_each_member's_sign": {"agree": 3, "disagree": 0}, "on_each_pair's_order": {"agree": 2, "disagree": 0, "too_close_to_tell": 1}}, "r²SCAN against r²SCAN+rVV10": {"on_each_member's_sign": {"agree": 3, "disagree": 0}, "on_each_pair's_order": {"agree": 2, "disagree": 0, "too_close_to_tell": 1}, "mean_difference": -2.23, "mean_absolute_difference_as_percent_of_the_mean_size": 4.2, "mean_absolute_difference_in_changes_between_members_as_percent_of_their_mean_size": 45.8}, "PBEsol against r²SCAN+rVV10": {"on_each_member's_sign": {"agree": 3, "disagree": 0}, "on_each_pair's_order": {"agree": 2, "disagree": 0, "too_close_to_tell": 1}, "mean_difference": 0.333, "mean_absolute_difference_as_percent_of_the_mean_size": 0.6, "mean_absolute_difference_in_changes_between_members_as_percent_of_their_mean_size": 12.5}, "LDA against r²SCAN+rVV10": {"on_each_member's_sign": {"agree": 3, "disagree": 0}, "on_each_pair's_order": {"agree": 2, "disagree": 0, "too_close_to_tell": 1}, "mean_difference": 3.17, "mean_absolute_difference_as_percent_of_the_mean_size": 6.0}}}, {"quantity": "the polarisation that reverses across the cation planes, in μC/cm²", "methods_and_checks": ["DFT, from structures that the learned potential PET-MAD proposed. Each semilocal functional has its own relaxations, and any other method is a single point on those of r²SCAN+rVV10. The nearest checks against measurements follow, for r²SCAN+rVV10. The polarisation by the tetragonal route, against spontaneous ones inferred from Y-doped HfO2 films: 12% off on 3 values (mark 20%). This met our marks. That polarisation, against √3 times the remanent one of (111) HfO2 films with Ce, Y or Zr: 2.1 times as large on 5 values (mark 20%); the changes are 46% off; 2 of 2 go the right way. This missed our marks. A remanent value counts only the part of a film that is polar and switches."], "members": [{"member": "n = 0 (Hf32O64)", "r²SCAN+rVV10": 68.2, "r²SCAN": 69.3, "PBEsol": 67.7, "LDA": 67.4}, {"member": "n = 1 (Hf29Sc2WO64)", "r²SCAN+rVV10": 68.5, "r²SCAN": 70.0, "PBEsol": 68.4, "LDA": 67.8}, {"member": "n = 2 (Hf26Sc4W2O64)", "r²SCAN+rVV10": 71.0, "r²SCAN": 72.9, "PBEsol": 70.8, "LDA": 69.9}], "agreement": {"margin": 0.3, "all methods": {"on_each_member's_sign": {"agree": 3, "disagree": 0}, "on_each_pair's_order": {"agree": 2, "disagree": 0, "too_close_to_tell": 1}}, "r²SCAN against r²SCAN+rVV10": {"on_each_member's_sign": {"agree": 3, "disagree": 0}, "on_each_pair's_order": {"agree": 2, "disagree": 0, "too_close_to_tell": 1}, "mean_difference": 1.5, "mean_absolute_difference_as_percent_of_the_mean_size": 2.2, "mean_absolute_difference_in_changes_between_members_as_percent_of_their_mean_size": 28.6}, "PBEsol against r²SCAN+rVV10": {"on_each_member's_sign": {"agree": 3, "disagree": 0}, "on_each_pair's_order": {"agree": 2, "disagree": 0, "too_close_to_tell": 1}, "mean_difference": -0.267, "mean_absolute_difference_as_percent_of_the_mean_size": 0.4, "mean_absolute_difference_in_changes_between_members_as_percent_of_their_mean_size": 14.3}, "LDA against r²SCAN+rVV10": {"on_each_member's_sign": {"agree": 3, "disagree": 0}, "on_each_pair's_order": {"agree": 2, "disagree": 0, "too_close_to_tell": 1}, "mean_difference": -0.867, "mean_absolute_difference_as_percent_of_the_mean_size": 1.3, "mean_absolute_difference_in_changes_between_members_as_percent_of_their_mean_size": 14.3}}}]}